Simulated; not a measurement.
{"formula": "ThTiPt4Al2", "space_group": "R-3m", "property": "relaxed structure and formation energy", "method": {"name": "r²SCAN", "program": "our DFT code", "known_error": "On alloys and other crystals with few anions or none in our tests, it missed measured formation enthalpies by 0.05 eV per atom and volumes by 1.5% on average. Its competing phases and elements may have used any of our builds. Put on one zero, their energies agreed within 0.13 meV per atom in nine of ten, but about one magnetic run in fifty ended in another state."}, "notes": ["A learned potential took the relaxation's first steps, and DFT finished it. No distortion of lower symmetry was looked for, except any that an order of spins or orbitals brings, so the crystal may be unstable against one.", "The values with spin–orbit coupling rest on a further run, with no atom moved. All the others leave it out. In our tests on ThN and ThTe, the coupling raised the formation energy by 0.01 eV per atom in our DFT code, but by 0.06 and 0.03 in VASP.", "The hull is built from a list of measured and predicted phases of these elements, in the same method. Most of those were relaxed by a learned potential and then loosely by DFT, which in a few left the potential's cell as it was.", "In our tests the cohesive energies of 22 transition metals missed by 0.4 eV per atom on average, and a compound carries its elements' errors in proportion.", "In our tests the cohesive energies of Th to Cm missed by up to 1 eV per atom.", "The states at the Fermi level are averaged over about 0.1 eV.", "A label such as Pt1 counts that element's sites, in the structure's order.", "Our list of phases has no other structure of this formula, so none was compared.", "Thorium has no stable isotope, so this crystal is radioactive."], "structure": {"cell": {"a": 4.331, "c": 26.132}, "sites": [["Th", "3a", 0, 0, 0], ["Ti", "3b", 0, 0, 0.5], ["Pt", "6c", 0, 0, 0.1352], ["Pt", "6c", 0, 0, 0.4007], ["Al", "6c", 0, 0, 0.2382]], "relaxed_in": "r²SCAN", "before_relaxation": {"source": "a calculated one from the Alexandria database", "space_group": "R-3m", "cell": {"a": 4.364, "c": 26.031}, "sites": [["Th", "3a", 0, 0, 0], ["Ti", "3b", 0, 0, 0.5], ["Pt", "6c", 0, 0, 0.1344], ["Pt", "6c", 0, 0, 0.3997], ["Al", "6c", 0, 0, 0.239]]}}, "values": {"formation_energy_eV_per_atom": -1.176, "energy_above_hull_meV_per_atom": 0, "cohesive_energy_eV_per_atom": 6.24, "band_gap_eV": 0.0, "states_at_fermi_level_per_eV_per_atom": 0.34, "unenhanced_sommerfeld_coefficient_mJ_per_K2_per_mol_of_atoms": 0.8, "density_g_per_cm3": 13.08, "volume_Å3_per_atom": 17.68, "magnetic_order": "none", "formation_energy_with_spin_orbit_eV_per_atom": -1.16, "band_gap_with_spin_orbit_eV": 0.0, "states_at_fermi_level_with_spin_orbit_per_eV_per_atom": 0.38, "dimensions_of_bonding": 3, "is_polar": false, "nearest_neighbours_Å": {"Pt–Al": 2.6, "Ti–Pt": 2.6, "Th–Pt": 3.06}, "neighbours": {"Th": "8 Pt (6 at 3.06 and 2 at 3.53 Å) and 6 Al at 3.53 Å", "Ti": "8 Pt (2 at 2.60 and 6 at 2.63 Å) [cube]", "Pt1": "3 Ti at 2.63 Å, 4 Al (1 at 2.69 and 3 at 2.71 Å), 6 Pt (3 at 2.99 and 3 at 3.07 Å) and 1 Th at 3.53 Å", "Pt2": "1 Ti at 2.60 Å, 3 Al at 2.60 Å, 3 Th at 3.06 Å and 3 Pt at 3.07 Å", "Al": "7 Pt (3 at 2.60, 1 at 2.69 and 3 at 2.71 Å), 3 Ti at 3.12 Å and 3 Th at 3.53 Å"}, "lowest_mixture_of_other_formulas": [{"formula": "ThPt4Al3", "space_group": "R-3m", "share_of_atoms": 0.571, "formation_energy_eV_per_atom": -1.188, "structure_is_from": "Alexandria"}, {"formula": "TiPt", "space_group": "P2_1/m", "share_of_atoms": 0.25, "formation_energy_eV_per_atom": -1.005, "structure_is_by_analogy": true}, {"formula": "Th2Pt3Al2", "space_group": "Cmcm", "share_of_atoms": 0.125, "formation_energy_eV_per_atom": -1.245, "structure_is_by_analogy": true}, {"formula": "ThPt2", "space_group": "I4/mmm", "share_of_atoms": 0.054, "formation_energy_eV_per_atom": -1.327, "structure_is_from": "the Materials Project"}], "energy_above_that_mixture_meV_per_atom": -19}, "notes_on_the_results": {"notes": ["The formation energy is relative to fcc Th, ω-Ti (lower in r²SCAN than its usual form), fcc Pt and fcc Al.", "The relaxed crystal is itself among the listed phases, one from Alexandria.", "No lower state came from starting with parallel or opposed spins."]}, "run_times": {"relaxation_and_ground_state": ["The learned potential PET-MAD, first guess at the structure, which DFT may not use (8 atoms): 12 s on 4 vCPUs (AMD EPYC).", "Our DFT code, r²SCAN single point, 7 runs: from 10 s (8 atoms, 256 k-points, light settings) to 38 s (16 atoms, 128 k-points, spin-polarised, light settings) on 4 vCPUs (Intel Xeon), summing to 2.1 min.", "Our DFT code, r²SCAN single point, 2 runs (16 atoms, 128 k-points, spin-polarised, light settings): 16 to 38 s each on 16 vCPUs.", "Our DFT code, r²SCAN relaxation (8 atoms, 338 k-points, 4 steps): 7 s on 16 vCPUs (Intel Xeon).", "Our DFT code, r²SCAN single point with band energies (8 atoms, 392 k-points, bands at 156 k-points): 10 s on 16 vCPUs (Intel Xeon).", "Our DFT code, r²SCAN single point with density of states (8 atoms, 196 k-points, 1,568-point k-mesh for the density of states): 16 s on 4 vCPUs (Intel Xeon).", "Our DFT code, r²SCAN+SOC single point with density of states (8 atoms, 196 k-points, 1,568-point k-mesh for the density of states): 26 s on 16 vCPUs (Intel Xeon).", "Together these used 36 vCPU-minutes."]}}